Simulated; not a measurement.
{"formula": "Na2MoTe4O12", "space_group": "C2/c", "property": "effective masses", "method": {"name": "r²SCAN without spin–orbit coupling or phonons, as the bare bands' conductivity masses, averaged over each edge's carriers at 300 K", "program": "The DFT code and BoltzTraP2 26.3.1"}, "notes": ["A carrier's mass is the harmonic mean over directions.", "The distance to the next band is the least at one k-point, among the states within 0.1 eV of the edge.", "Spin–orbit coupling on its heavy atoms can change the masses markedly.", "Coordinates of k are in the reciprocal axes of the conventional cell.", "The remaining notes are on the crystal's structure and ground state.", "The gap in r²SCAN is typically 20 to 30% too narrow, by our tests."], "caution": "Some of these results are doubtful; see the notes after them.", "values": {"electron_mass_mₑ": 5.3, "electron_masses_by_direction_mₑ": {"at 12° from the normal to the ab plane": 3.5, "along b": 4.3, "at 12° from a": 20}, "electron_density_of_states_mass_mₑ": 5.2, "effective_density_of_conduction_states_at_300_K_per_cm3": 3e+20, "conduction_bottom_at": "Γ", "distance_to_the_next_conduction_band_eV": 0.0, "hole_mass_mₑ": 3.1, "hole_masses_by_direction_mₑ": {"at 5° from the normal to the ab plane": 1.5, "at 5° from a": 5.7, "along b": 7.6}, "hole_density_of_states_mass_mₑ": 5.9, "effective_density_of_valence_states_at_300_K_per_cm3": 3.6e+20, "valence_top_at": "near k = (0.06, 0, 0.25)", "distance_to_the_next_valence_band_eV": 0.0}, "structure": {"cell": {"a": 17.352, "b": 5.812, "c": 11.321, "beta": 104.97}, "sites": [["Na", "8f", 0.21, 0.2315, 0.2629], ["Mo", "4e", 0, 0.3359, 0.25], ["Te", "8f", 0.0958, 0.2229, 0.5952], ["Te", "8f", 0.1559, 0.3227, 0.9332], ["O", "8f", 0.0128, 0.3763, 0.6347], ["O", "8f", 0.0244, 0.1498, 0.1449], ["O", "8f", 0.1097, 0.3997, 0.3387], ["O", "8f", 0.1598, 0.1522, 0.7514], ["O", "8f", 0.1624, 0.4921, 0.5889], ["O", "8f", 0.2428, 0.0753, 0.073]], "relaxed_in": "r²SCAN", "starting_structure": "a measured one from the Crystallography Open Database"}, "ground_state": {"method": "r²SCAN", "program": "dft", "energy_above_hull_meV_per_atom": 0, "magnetic_order": "none"}, "notes_on_the_results": {"on_the_method": {"known_error": "We have no test on bands as narrow as its electrons' and holes', whose masses depend strongly on the functional, and whose real carriers often hop as small polarons."}}, "run_times": {"this_property": ["r²SCAN single point with band energies, 7 runs (38 atoms, 25 k-points): from 9 s (bands at 1 k-point) to 2.1 min (bands at 262 k-points) on 16 vCPUs (AMD EPYC), summing to 8.2 min.", "BoltzTraP2, band interpolation and Boltzmann transport (38 atoms, 9 bands, 611 irreducible k-points): 17 s on 4 vCPUs (Intel Xeon).", "Together these used 2.2 vCPU-hours."]}}